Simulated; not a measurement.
{"formula": "VNiPt", "space_group": "Pmmm", "property": "orbital make-up of the electronic states", "method": {"name": "r²SCAN, with Löwdin's projections of the states", "program": "our DFT code", "known_error": "In our tests on 61 crystals, our DFT code and VASP agreed within 0.05 eV on a centre and 1 point on a share nine times in ten, but another choice of orbitals often changes a share by 10 to 60% of itself, and typically moves a centre by 0.1 eV, or by 0.3 for an early metal's d and 0.7 for a metal's p."}, "notes": ["Our DFT code projects the states on free atoms' orbitals, made orthogonal by Löwdin's method, and our own script averages over energy, so counts and shares are approximate.", "A shell's centre is the mean energy of the middle 80% of its filled states, over all its element's atoms, and its marks are the means around their 10% and 90% points. Its count includes its share of the bonds, so a formally empty shell has one too.", "Energies are from the Fermi level, and states are counted down to −12 eV, or −17 for V 3d. A shell may have gaps between its marks, so its centre is a mean and needn't be a level. Weight in a distant band can pull a mark far out, and the centre too.", "Densities of states are of both spins, and are converged to about 5%, except beside narrow peaks and in dips. Those at the Fermi level are averaged over about 0.1 eV, so beside a steep edge they take in its tail.", "The rest of the states lies in shells that aren't named, such as most elements' outer s, or in no orbital, as between the atoms. Most metals' empty p shells aren't projected on, so their neighbours' counts and shares take in part of that weight.", "These states are calculated without spin–orbit coupling, which would split Pt 5d."], "caution": "The crystal's structure or ground state is in some doubt; see the notes after the results.", "structure": {"cell": {"a": 2.676, "b": 3.591, "c": 8.024}, "sites": [["V", "1a", 0, 0, 0], ["V", "1h", 0.5, 0.5, 0.5], ["Ni", "2q", 0, 0, 0.3479], ["Pt", "2t", 0.5, 0.5, 0.1749]], "relaxed_in": "r²SCAN", "starting_structure": "a calculated one from the Open Quantum Materials Database"}, "values": {"filled_shells": {"V 3d": {"electrons_per_atom": 3.9, "centre_eV": -2.18, "lower_mark_eV": -5.3, "upper_mark_eV": -0.3}, "Ni 3d": {"electrons_per_atom": 8.8, "centre_eV": -1.93, "lower_mark_eV": -3.9, "upper_mark_eV": -0.7}, "Pt 5d": {"electrons_per_atom": 8.9, "centre_eV": -4.27, "lower_mark_eV": -6.1, "upper_mark_eV": -1.6}}, "states_at_the_fermi_level_per_eV_per_atom": 0.75, "mean_states_per_eV_per_atom_in_ranges_from_the_fermi_level": {"−1.5 to 0 eV": 1.39, "−0.3 to 0 eV": 0.82, "0 to 0.3 eV": 0.68, "0 to 1.5 eV": 1.01}, "shares_at_the_fermi_level_percent": {"V 3d": 50, "Ni 3d": 29, "Pt 5d": 12, "the rest": 9}, "states_at_the_fermi_level_per_eV_per_atom_of_its_element": {"V 3d": 1.12, "Ni 3d": 0.65, "Pt 5d": 0.26}}, "ground_state": {"method": "r²SCAN", "program": "our DFT code", "energy_above_hull_meV_per_atom": 39, "magnetic_order": "ferromagnetic", "kind_of_order_is_decided_in_this_method": false}, "notes_on_the_results": {"notes": ["Within 1.5 eV of the Fermi level the density of states, per eV and atom and averaged over about 0.1 eV, is highest (2.03) at the lower end of that range. Within 1.5 eV of the Fermi level it is lowest (0.65) at +0.25 eV.", "The remaining notes are on the crystal's structure and ground state.", "Another structure of this formula, one from OQMD in space group Imm2, lies 11 meV per atom below the crystal.", "The magnetic order is undecided, since the lowest states are too close to rank with confidence. DFT often gives a metal weak moments that the real one lacks, so this one's may not be real."]}, "run_times": {"this_property": ["Our DFT code, r²SCAN single point with density of states, 2 runs (6 atoms, 3,456-point k-mesh for the density of states, spin-polarised): 53 s (650 k-points) and 90 s (2,100 k-points) on 16 vCPUs (AMD EPYC)."]}}